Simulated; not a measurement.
{"formula": "C16H19NO3S", "space_group": "P1", "property": "effective masses", "method": {"name": "r²SCAN+rVV10 without spin–orbit coupling or phonons, as the bare bands' conductivity masses, averaged over each edge's carriers at 300 K", "program": "The DFT code and BoltzTraP2 26.3.1"}, "notes": ["A carrier's mass is the harmonic mean over directions.", "The distance to the next band is the least at one k-point, among the states within 0.1 eV of the edge.", "A density-of-states mass gives the effective density of states at 300 K, and can lie under the conductivity mass where a band isn't parabolic.", "Values are capped at 50 mₑ. A heavier mass is only rough, and the interpolation's noise can make it far too light.", "Coordinates of k are in the reciprocal axes of the conventional cell.", "The remaining notes are on the crystal's structure and ground state.", "In a crystal of molecules, the gap in r²SCAN+rVV10 was typically 35 to 45% narrower than by G₀W₀ in our tests."], "caution": "Some of these results are doubtful; see the notes after them.", "values": {"electron_mass_mₑ": 12, "electron_masses_by_direction_mₑ": {"at 15° from the normal to the ac plane": 6.1, "at 12° from a": 12, "normal to the ab plane": "over 50"}, "electron_density_of_states_mass_mₑ": 6.6, "effective_density_of_conduction_states_at_300_K_per_cm3": 4.3e+20, "conduction_bottom_at": "zone-boundary point k = (0, 0.5, −0.5)", "distance_to_the_next_conduction_band_eV": 0.02, "hole_mass_mₑ": 10, "hole_masses_by_direction_mₑ": {"along [110]": 3.5, "at 4° from [1−10]": "over 50", "normal to the ab plane": "over 50"}, "hole_density_of_states_mass_mₑ": 11, "effective_density_of_valence_states_at_300_K_per_cm3": 9.4e+20, "valence_top_at": "near k = (−0.28, 0.28, 0.28)", "distance_to_the_next_valence_band_eV": 0.03}, "structure": {"cell": {"a": 7.362, "b": 7.896, "c": 12.734, "alpha": 99.73, "beta": 89.33, "gamma": 98.78}, "sites": [["C", "1a", 0, 0, 0], ["C", "1a", -0.0014, 0.1458, 0.1931], ["C", "1a", -0.0038, 0.4393, 0.46], ["C", "1a", 0.0211, 0.3009, 0.2767], ["C", "1a", 0.0282, 0.1682, 0.0785], ["C", "1a", 0.0398, 0.6013, 0.4301], ["C", "1a", 0.071, 0.4667, 0.2494], ["C", "1a", 0.0859, 0.5993, 0.7501], ["C", "1a", 0.0793, 0.6164, 0.3246], ["C", "1a", 0.1226, 0.7793, 0.8199], ["C", "1a", 0.1391, 0.8816, 0.015], ["C", "1a", 0.1622, 0.482, 0.8176], ["C", "1a", 0.1595, 0.5781, 0.931], ["C", "1a", 0.4305, 0.1274, 0.3627], ["C", "1a", 0.4825, -0.0141, 0.5434], ["C", "1a", 0.4893, 0.8371, 0.4668], ["C", "1a", 0.5128, 0.9746, 0.6521], ["C", "1a", 0.5202, 0.1295, 0.7356], ["C", "1a", 0.5215, 0.6824, 0.4953], ["C", "1a", 0.5432, 0.8154, 0.6784], ["C", "1a", 0.5472, 0.6694, 0.6016], ["C", "1a", 0.5462, 0.7908, 0.1271], ["C", "1a", 0.5532, 0.2727, 0.9306], ["C", "1a", 0.5622, 0.3487, 0.1192], ["C", "1a", 0.5746, 0.7104, 0.0126], ["C", "1a", 0.5843, 0.1206, 0.8462], ["C", "1a", 0.6199, 0.6734, 0.1959], ["C", "1a", 0.6811, 0.5234, 0.1166], ["C", "1a", 0.6779, 0.4417, 0.9199], ["C", "1a", 0.9317, 0.138, 0.5674], ["C", "1a", 0.9822, 0.8989, 0.8146], ["C", "1a", 0.9865, 0.2858, 0.3852], ["H", "1a", 0.0673, 0.2009, 0.5986], ["H", "1a", 0.0443, 0.7171, 0.4902], ["H", "1a", 0.0865, 0.3504, 0.8108], ["H", "1a", 0.1027, 0.4783, 0.1674], ["H", "1a", 0.1123, 0.7434, 0.3013], ["H", "1a", 0.1131, 0.8296, 0.0886], ["H", "1a", 0.1525, 0.5991, 0.6732], ["H", "1a", 0.1645, 0.2402, 0.0683], ["H", "1a", 0.2589, 0.8478, 0.8043], ["H", "1a", 0.2788, 0.9557, 0.0177], ["H", "1a", 0.3052, 0.4691, 0.7986], ["H", "1a", 0.3131, 0.0278, 0.3356], ["H", "1a", 0.3995, 0.7943, 0.1373], ["H", "1a", 0.409, 0.2942, 0.9301], ["H", "1a", 0.4172, 0.3678, 0.1211], ["H", "1a", 0.407, 0.2477, 0.3374], ["H", "1a", 0.47, 0.8417, 0.3835], ["H", "1a", 0.5202, 0.0016, 0.8731], ["H", "1a", 0.5127, 0.6208, 0.2468], ["H", "1a", 0.5257, 0.5702, 0.4334], ["H", "1a", 0.5587, 0.0901, 0.3292], ["H", "1a", 0.5619, 0.8051, 0.7612], ["H", "1a", 0.5676, 0.547, 0.6239], ["H", "1a", 0.5946, 0.2974, 0.1901], ["H", "1a", 0.6174, 0.9247, 0.1416], ["H", "1a", 0.6412, 0.4909, 0.8493], ["H", "1a", 0.7318, 0.1112, 0.8437], ["H", "1a", 0.7344, 0.7436, 0.2467], ["H", "1a", 0.8206, 0.417, 0.9146], ["H", "1a", 0.8254, 0.512, 0.1281], ["H", "1a", 0.8253, 0.2164, 0.5952], ["H", "1a", 0.8438, 0.8289, 0.8247], ["H", "1a", 0.8604, 0.9303, 0.0058], ["H", "1a", 0.8972, 0.0125, 0.5935], ["H", "1a", 0.9323, 0.2508, 0.0577], ["H", "1a", 0.9376, 0.5603, 0.7367], ["H", "1a", 0.9884, 0.9466, 0.7388], ["H", "1a", 0.9675, 0.4328, 0.5425], ["O", "1a", 0.0191, 0.0481, 0.896], ["O", "1a", 0.188, 0.5229, 0.0129], ["O", "1a", 0.4816, 0.2656, 0.7136], ["O", "1a", 0.5311, 0.762, 0.932], ["O", "1a", 0.5929, 0.2221, 0.0302], ["O", "1a", 0.9503, 1.0009, 0.2165], ["N", "1a", 0.1224, 0.7391, 0.927], ["N", "1a", 0.6588, 0.5702, 0.0126], ["S", "1a", 0.4445, 0.182, 0.5062], ["S", "1a", 0.9327, 0.0815, 0.424]], "relaxed_in": "r²SCAN+rVV10", "starting_structure": "a measured one from the Crystallography Open Database"}, "ground_state": {"method": "r²SCAN+rVV10", "program": "dft", "energy_above_hull_meV_per_atom": 169, "magnetic_order": "none"}, "notes_on_the_results": {"notes": ["Electrons, whose edge lies at the zone-boundary point k = (0, 0.5, −0.5): 6.07 mₑ at 15° from the normal to the ac plane, 11.5 at 12° from a and 150 normal to the ab plane, with a harmonic mean of 11.6. Their density-of-states mass, with all bands and valleys, is 6.61 mₑ. At the edge's own wavevector, the next band lies 0.22 eV higher. Among the states within 0.1 eV of the edge, that vertical distance falls to about 0.02 eV.", "Holes, whose edge lies at a point near k = (−0.28, 0.28, 0.28): 3.54 mₑ along [110], 290 at 4° from [1−10] and 880 normal to the ab plane, with a harmonic mean of 10.4. Their density-of-states mass, with all bands and valleys, is 11.2 mₑ. At the edge's own wavevector, the next band lies 0.20 eV lower. Among the states within 0.1 eV of the edge, that vertical distance falls to about 0.03 eV.", "HSE06 puts the valence top at zone-boundary point k = (0.5, −0.5, 0.5), so the holes' masses may differ from these.", "The remaining notes are on the crystal's structure and ground state.", "Its volume ends 6% smaller than in the measured structure from which it began. The calculation leaves out thermal and zero-point expansion."], "on_the_method": {"known_error": "We have no test on crystals of molecules or on bands as narrow as its electrons' and holes', whose masses depend strongly on the functional, and whose real carriers often hop as small polarons."}}, "run_times": {"this_property": ["r²SCAN+rVV10 single point with band energies, 6 runs (80 atoms, 18 k-points): from 24 s (bands at 1 k-point) to 5.0 min (bands at 320 k-points) on 16 vCPUs (Intel Xeon), summing to 15 min.", "BoltzTraP2, band interpolation and Boltzmann transport (80 atoms, 6 bands, 338 irreducible k-points): 4 s on 4 vCPUs (AMD EPYC).", "Together these used 4.0 vCPU-hours."]}}